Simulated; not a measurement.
{"series": "Permittivity and gap: rutile TiO₂ with 1 Hf for Ti in 8 formula units, as a (hkl) film clamped to the lattice of IrO₂", "what_changes": "the film's plane", "about": "These values are gathered from the members' own records, and the series may have further members that aren't given here. A pair of members is compared in the methods that have both. The methods disagree on it if two put it in opposite orders, each by more than any stated margin, and it's otherwise too close to tell if one is within that margin. Signs are counted likewise. A percentage is null where the mean size is within the margin. Agreement between methods doesn't show that they're right.", "quantities": [{"quantity": "1000 over the static permittivity normal to the film", "methods_and_checks": ["DFT in VASP at 0 K, in small ordered cells, from structures that the learned potential PET-MAD proposed. Each functional has its own relaxations. A ferroelectric cell's permittivity is that of one frozen domain. So a dopant or strain that makes it more polar can lower it here, and yet raise it at room temperature, by bringing the Curie point nearer. No such permittivity has a check against measurements. Of the checks against measurements that bear on such cells, r²SCAN+rVV10 passed 1 and missed 4, as the members' records say. It missed the check of changes with doping and alloying. A doped cell is one arrangement in one shape of cell, either of which can decide the sign of a change. Undoped rutile TiO₂ is much too soft here. Its permittivity in r²SCAN+rVV10 is about 270 along a and 440 along c, against a measured 90 and 167 at room temperature, and 115 and 251 at 4 K (Samara and Peercy). So it probably turns polar too readily with strain or dopants. In PBEsol even the stress-free crystal distorts, by its vibration at (½, ½, ¼), which the real one doesn't."], "members": [{"note": "Its own record lists a doubt.", "r²SCAN+rVV10": 2.9, "PBEsol": 2.2, "LDA": 2.9}, {"note": "By formal charges, its ions' shifts give a polarisation in µC/cm² of 25.8 in r²SCAN+rVV10, 32.1 in PBEsol and 25.9 in the LDA. Its own record lists a doubt.", "r²SCAN+rVV10": 3.7, "PBEsol": 5.1, "LDA": 4.9}]}, {"quantity": "1000 over the mean static permittivity", "methods_and_checks": ["DFT in VASP at 0 K, in small ordered cells, from structures that the learned potential PET-MAD proposed. Each functional has its own relaxations. A ferroelectric cell's permittivity is that of one frozen domain. So a dopant or strain that makes it more polar can lower it here, and yet raise it at room temperature, by bringing the Curie point nearer. No such permittivity has a check against measurements. Of the checks against measurements that bear on such cells, r²SCAN+rVV10 passed 1 and missed 4, as the members' records say. It missed the check of changes with doping and alloying. A doped cell is one arrangement in one shape of cell, either of which can decide the sign of a change. Undoped rutile TiO₂ is much too soft here. Its permittivity in r²SCAN+rVV10 is about 270 along a and 440 along c, against a measured 90 and 167 at room temperature, and 115 and 251 at 4 K (Samara and Peercy). So it probably turns polar too readily with strain or dopants. In PBEsol even the stress-free crystal distorts, by its vibration at (½, ½, ¼), which the real one doesn't."], "members": [{"note": "Its own record lists a doubt.", "r²SCAN+rVV10": 4.6, "PBEsol": 4.1, "LDA": 4.4}, {"note": "By formal charges, its ions' shifts give a polarisation in µC/cm² of 25.8 in r²SCAN+rVV10, 32.1 in PBEsol and 25.9 in the LDA. Its own record lists a doubt.", "r²SCAN+rVV10": 3.5, "PBEsol": 5.1, "LDA": 4.4}]}, {"quantity": "the permittivity between fields of ±1 MV/cm normal to the film", "methods_and_checks": ["DFT in VASP at 0 K, in small ordered cells, from structures that the learned potential PET-MAD proposed. Each functional has its own relaxations. Of the checks against measurements that bear on such cells, r²SCAN+rVV10 passed none and missed 1, as the members' records say. A doped cell is one arrangement in one shape of cell, either of which can decide the sign of a change."], "members": [{"note": "Its own record lists a doubt.", "r²SCAN+rVV10": 246.0, "PBEsol": 299.0, "LDA": 215.0}, {"note": "Its own record lists a doubt.", "r²SCAN+rVV10": 221.0, "PBEsol": 173.0, "LDA": 192.0}]}, {"quantity": "the gap, in eV", "methods_and_checks": ["DFT in VASP at 0 K, in small ordered cells, from structures that the learned potential PET-MAD proposed. Each functional has its own relaxations, but for the hybrids and any G₀W₀, which are on the r²SCAN+rVV10 structures. Of the checks against measurements that bear on such cells, HSE06 passed 1 and missed none, as the members' records say. A doped cell is one arrangement in one shape of cell, either of which can decide the sign of a change."], "members": [{"note": "Its own record lists a doubt.", "r²SCAN+rVV10": 2.35, "PBEsol": 1.97, "LDA": 1.95, "HSE06": 3.54, "dielectric-dependent hybrid": 3.21}, {"note": "Its own record lists a doubt.", "r²SCAN+rVV10": 2.49, "PBEsol": 2.14, "LDA": 2.11, "HSE06": 3.67, "dielectric-dependent hybrid": 3.34}]}]}